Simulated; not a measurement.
{"formula": "Pb2V2O5(SeO3)2", "space_group": "P-1", "property": "an insulator's quasiparticle gap, as photoemission measures it", "method": {"name": "G₀W₀, starting from the crystal as relaxed in r²SCAN", "program": "dft", "settings": {"start": "HSE06"}, "as_run": ["G₀W₀ from HSE06, by the DFT code, on the structure that r²SCAN relaxed in the DFT code, with the screening's full dependence on frequency and without spin–orbit coupling or phonons."], "by_quantity": ["band gap, least direct gap: G₀W₀ from HSE06"], "in_general": "One step of many-body perturbation theory corrects a starting functional's band edges for screened exchange and correlation. Excitons, phonons and spin–orbit coupling, which usually lower absorption edges, are left out. Started from r²SCAN it averaged 0.1 eV above 24 simple solids' measured gaps, and started from HSE06 0.3, scattering by 0.2. Those tests extrapolated the basis, where this calculation takes the DFT code's correction for it, and their errors needn't hold where compact d or f levels form a band edge. The DFT code calculates the quasiparticle levels. Our own scripts extrapolate them in k-points, apply the DFT code's correction for the incomplete basis, interpolate the corrections onto the crystal's denser bands, and for heavy atoms may estimate spin–orbit coupling from its effect in r²SCAN."}, "notes": ["G₀W₀ from HSE06, by the DFT code, on the structure that r²SCAN relaxed in the DFT code, with the screening's full dependence on frequency and without spin–orbit coupling or phonons."], "caution": "Some of these results are doubtful; see the notes after them.", "structure": {"cell": {"a": 6.864, "b": 7.191, "c": 9.865, "alpha": 96.62, "beta": 93.55, "gamma": 95.54}, "sites": [["Pb", "2i", 0.1308, 0.4494, 0.2516], ["Pb", "2i", 0.1761, 0.1435, 0.8937], ["V", "2i", 0.333, 0.9433, 0.2474], ["V", "2i", 0.3403, 0.8387, 0.5507], ["Se", "2i", 0.3347, 0.661, 0.9525], ["Se", "2i", 0.3407, 0.4032, 0.5993], ["O", "2i", 0.119, 0.75, 0.9224], ["O", "2i", 0.1204, 0.7327, 0.532], ["O", "2i", 0.1345, 0.7827, 0.2253], ["O", "2i", 0.23, 0.3945, 0.7458], ["O", "2i", 0.2575, 0.1216, 0.1764], ["O", "2i", 0.2659, 0.471, 0.0364], ["O", "2i", 0.3328, 0.0226, 0.4328], ["O", "2i", 0.3666, 0.9745, 0.7078], ["O", "2i", 0.4472, 0.7008, 0.3709], ["O", "2i", 0.4512, 0.819, 0.0893], ["O", "2i", 0.4609, 0.6306, 0.6261]], "relaxed_in": "r²SCAN", "starting_structure": "a measured one from the Crystallography Open Database"}, "values": {"band_gap_by_G₀W₀_from_HSE06_in_eV": 4.32, "least_direct_gap_by_G₀W₀_from_HSE06_in_eV": 4.34, "excess_of_the_least_direct_gap_over_the_band_gap_by_G₀W₀_from_HSE06_in_eV": 0.02}, "notes_on_the_results": {"notes": ["Band gap by G₀W₀: 4.32 eV, indirect, from a point near k = (0.32, 0.12, −0.44) to the zone-boundary point k = (0.5, −0.5, 0.5). The least direct gap is 4.34 eV, at a point near k = (−0.53, 0.39, 0.36). Other k-points, in another valley or along a flat band, lie so near an edge in energy that whether the gap is direct is too close to tell. Taken at face value, the valence band is 0.02 eV lower at a point near k = (0.4, −0.5, 0.25) than at a point near k = (0.32, 0.12, −0.44), and the conduction band is 0.01 eV higher at the zone-boundary point k = (0, 0.5, −0.5) than at the zone-boundary point k = (0.5, −0.5, 0.5). Here k is in the reciprocal axes of the conventional cell.", "In HSE06, G₀W₀'s two edge states lie 3.68 eV apart. With bare exact exchange in place of HSE06's exchange and correlation they would lie 13.3 eV apart, so screening takes back 8.9 eV. The quasiparticles' weights Z are 0.79 at the top and 0.75 at the bottom.", "Convergence: 16 k-points, with the screening and the empty bands cut off at 100 eV, give an unconverged 4.54 eV between the final edge states. Extrapolating the mesh, from 6 and 16 points, changes that by +0.01 eV. The DFT code's own correction for the incomplete basis, taken from two further runs on that finer mesh, one without it and one with it and with the program's own choice of bands and screening cutoff, changes those states' separation by −0.23 eV. An edge lies between the mesh's points, where the correction is interpolated. The numerical error is about ±0.25 eV, mostly from the basis. That error's share from the basis isn't measured for this crystal, but is taken as 40% of the correction, and at least 0.25 eV.", "The compact d levels of V converge very slowly with the basis in GW, so where they form a band edge, the gap rests on the DFT code's correction for that basis, and may be off by a few tenths of an eV. But its accuracy isn't established for V, where the error may be larger. Spin–orbit coupling changes r²SCAN's gap by under 0.02 eV."], "on_the_method": {"caveats": ["The compact d levels of V converge very slowly with the basis in GW, so where they form a band edge, the gap rests on the DFT code's correction for that basis, and may be off by a few tenths of an eV. But its accuracy isn't established for V, where the error may be larger.", "An edge lies between the mesh's points, where the correction is interpolated. The numerical error is about ±0.25 eV, mostly from the basis. That error's share from the basis isn't measured for this crystal, but is taken as 40% of the correction, and at least 0.25 eV."], "uncertainty_of_the_calculation": {"band gap": "0.25 eV"}}}, "run_times": {"this_calculation": ["G₀W₀@HSE06 quasiparticle energies with their ground state (34 atoms, 6 k-points, 1,242 bands, 100 eV screening cutoff): 66 s on 16 vCPUs (AMD EPYC).", "G₀W₀@HSE06 quasiparticle energies with their ground state (34 atoms, 16 k-points, 1,242 bands, 100 eV screening cutoff): 3.7 min on 60 vCPUs (AMD EPYC).", "G₀W₀@HSE06 quasiparticle energies without the basis correction, with their ground state (34 atoms, 16 k-points, 1,242 bands, 100 eV screening cutoff): 3.6 min on 60 vCPUs (Intel Xeon).", "G₀W₀@HSE06 quasiparticle energies with the basis correction, with their ground state (34 atoms, 16 k-points, 809 bands, 100 eV screening cutoff): 13 min on 60 vCPUs (Intel Xeon).", "r²SCAN single point with band energies, 2 runs (34 atoms, 24 k-points): 9 s (bands at 5 k-points) and 18 s (bands at 6 k-points) on 16 vCPUs (AMD EPYC).", "r²SCAN+SOC single point with band energies (34 atoms, 24 k-points, with a search for the band edges over many further k-points): 1.7 min on 16 vCPUs (Intel Xeon).", "Together these used 21 vCPU-hours."]}}